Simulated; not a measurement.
{"formula": "Y2ScHfAs4", "space_group": "P2/m", "property": "electric field gradients and quadrupole couplings", "method": {"name": "r²SCAN", "program": "dft", "known_error": "In our tests on 74 crystals, 83 quadrupole couplings of various elements lay typically 10% from the measured ones, and within 25% four times in five, though small ones can be far off."}, "notes": ["The gradients are for atoms at rest. Vzz is the tensor's principal value of largest size. A coupling is the size of eQVzz/h, for the isotope's tabulated quadrupole moment Q (Stone, IAEA, INDC(NDS)-0833, 2021). A site's number counts its element's sites in the structure's order.", "Spin–orbit coupling is left out, which can move the gradients at and beside Hf. In our tests it moved some heavy elements' by next to nothing, and Bi's in Bi₂Se₃ by over half."], "caution": "Some of these results are doubtful; see the notes after them.", "values": {"sites": {"Y1": {"Vzz_1e21_V_per_m2": 0.61, "asymmetry": 0.46}, "Y2": {"Vzz_1e21_V_per_m2": 0.7, "asymmetry": 0.34}, "Sc": {"Vzz_1e21_V_per_m2": 0.42, "asymmetry": 0.64, "isotope": "45Sc", "quadrupole_coupling_size_MHz": 2.22, "highest_NQR_line_MHz": 0.455}, "Hf": {"Vzz_1e21_V_per_m2": 2.51, "asymmetry": 0.51, "isotope": "177Hf", "quadrupole_coupling_size_MHz": 205, "highest_NQR_line_MHz": 42.7}, "As1": {"Vzz_1e21_V_per_m2": 0.54, "asymmetry": 0.09, "Vzz_axis": "along its bonds to Hf and Y", "isotope": "75As", "quadrupole_coupling_size_MHz": 4.05, "highest_NQR_line_MHz": 2.03}, "As2": {"Vzz_1e21_V_per_m2": -0.64, "asymmetry": 0.99, "isotope": "75As", "quadrupole_coupling_size_MHz": 4.82, "highest_NQR_line_MHz": 2.77}}}, "structure": {"cell": {"a": 6.875, "b": 3.965, "c": 6.89, "beta": 109.37}, "sites": [["Y", "1a", 0, 0, 0], ["Y", "1e", 0.5, 0.5, 0], ["Sc", "1f", 0, 0.5, 0.5], ["Hf", "1g", 0.5, 0, 0.5], ["As", "2m", 0.2464, 0, 0.7334], ["As", "2n", 0.2573, 0.5, 0.2673]], "relaxed_in": "r²SCAN", "starting_structure": "a calculated one from the Alexandria database"}, "ground_state": {"method": "r²SCAN", "program": "dft", "energy_above_hull_meV_per_atom": 4, "magnetic_order": "none"}, "notes_on_the_results": {"notes": ["By Löwdin's projections, As1's p orbital along the axis of Vzz holds 1.36 electrons, and the two across it 1.36 each on average; As2's p orbital along the axis of Vzz holds 1.35 electrons, and the two across it 1.34 each on average. These counts move charge from anions to cations, so they compare only between sites with like neighbours, and to about 0.03 electron. In our tests an imbalance of under 0.2 electron followed the gradient poorly.", "At Y1, Y2, Sc and Hf, a coarser mesh of k-points may change the gradient by up to a quarter, or by 0.04 × 10²¹ V/m² where it is small.", "Where the asymmetry is near 1, Vzz's sign and axis say little."]}, "run_times": {"this_property": ["r²SCAN single point with electric field gradients, 2 runs (8 atoms): 19 s (1,008 k-points) and 36 s (2,304 k-points) on 16 vCPUs (AMD EPYC).", "r²SCAN single point (8 atoms, 490 k-points): 15 s on 16 vCPUs (AMD EPYC).", "Together these used 19 vCPU-minutes."]}}